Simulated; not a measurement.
{"formula": "SrCuInS3", "space_group": "P2_1/m", "property": "point defect", "of": {"defect": "Mg on In's site"}, "method": {"name": "r²SCAN supercell at one k-point, searched from several starting structures in PBEsol, corrected for its size, and set against HSE06's band edges", "program": "VASP 6.6.1, with our DFT code for the band edges and the permittivity, and pydefect 0.10.1 for the correction", "known_error": "Twenty-four acceptors' levels were 0.26 eV from measured ones on average, and mostly too deep; formation energies were 0.5 eV off for Schottky and Frenkel pairs, nearly all in halides, and a like calculation of neutral oxygen vacancies was 0.8 eV off."}, "notes": ["Charges from +1 to −1 were calculated, in a supercell of 48 atoms whose images lie 10.2 Å apart. There, at one mean-value k-point, away from Γ, VASP relaxed eight defect structures with PBEsol, and then, with r²SCAN, the best at each charge that the defect held. A relaxation stops, often at its first step in the second functional, once it is predicted to gain under 4 meV more in the first or 8 meV in the second, and that gain is counted. One that runs out of steps may have up to 50 meV left. The size correction (after Kumagai and Oba) uses a static permittivity of 12 to 21 by axis.", "Only the nearest neighbours are listed, so longer bonds may be left out.", "The remaining notes are on the crystal's structure and ground state.", "r²SCAN puts Cu's and Ag's filled d levels too high, so such a compound's gap is typically 0.6 to 1.1 eV too narrow, and can close."], "caution": "Some of these results are doubtful; see the notes after them.", "values": {"host_band_gap_eV": 1.67, "stable_charges": [0, -1], "further_charges_may_be_stable": true, "transition_levels": [{"charges": "0/-1", "above_valence_band_eV": null, "below_conduction_band_eV": null}], "formation_energy_with_fermi_level_at_valence_band_top_eV": {"0": null, "-1": 0.5}, "formation_energy_with_fermi_level_in_mid_gap_eV": -0.33, "growth_for_these_energies": {"favours_the_defect": "most", "chemical_potentials_from_elements_at_0_K_eV": {"Mg": -2.75, "In": -1.31}, "in_equilibrium_with": ["the phases into which the crystal would decompose, in its place", "solid CuInS₂ from the Materials Project", "solid MgS from the Materials Project", "solid Cu₂InS₃ from Alexandria"]}}, "structure": {"cell": {"a": 8.117, "b": 3.914, "c": 8.478, "beta": 104.28}, "sites": [["Sr", "2e", 0.1881, 0.25, 0.2435], ["Cu", "2e", 0.0696, 0.25, 0.5795], ["In", "2e", 0.667, 0.25, 0.1561], ["S", "2e", 0.1117, 0.25, 0.8631], ["S", "2e", 0.56, 0.25, 0.8422], ["S", "2e", 0.7754, 0.25, 0.4702]], "relaxed_in": "r²SCAN", "starting_structure": "a calculated one from the Open Quantum Materials Database"}, "ground_state": {"method": "r²SCAN", "program": "our DFT code", "energy_above_hull_meV_per_atom": 48, "magnetic_order": "none"}, "notes_on_the_results": {"notes": ["Aligned by the mean electrostatic potential, HSE06's valence-band top lies 0.66 eV below r²SCAN's, and its conduction-band bottom 0.01 eV above r²SCAN's, whose gap is 1.00 eV with the supercell's settings. Unless it is said below, a deep level stays put while those edges move, so its depth changes by that edge's shift.", "The level (0/−1) isn't settled: at a charge of 0, the search for a trapped hole found only one that has at most a quarter of its orbital on any one atom, and whose depth this method can't give. It isn't known whether the defect can turn positive.", "At a charge of −1, it has 6 S at 2.58 to 2.71 Å, where In had 6 S at 2.59 to 2.69 Å.", "These energies put the crystal 48 meV per atom above its competing phases of other formulas, so it is taken as level with them, which narrows the chemical potentials' range or fixes them.", "These further numbers aren't settled. At a charge of 0 the search for a trapped hole found one that is bound by 0.24 eV, but only 20% of it lies on its leading atom. The distortion that traps the hole costs 0.27 eV, so that its light would peak at 1.15 eV.", "These numbers aren't settled, and are only for information. With the Fermi level at the valence-band top, the formation energy came out at 0.44 eV or less at a charge of 0. A bound isn't a run's energy, but that of the next charge with a weakly bound carrier added.", "With the Fermi level less than 1.16 eV below the conduction-band bottom its energy is below zero, so it would form until it had pushed the Fermi level back."]}, "run_times": {"this_property": ["Our DFT code, r²SCAN single point (12 atoms, 36 k-points): 11 s on 4 vCPUs (Intel Xeon).", "Our DFT code, HSE06 single point with band energies (12 atoms, 70 k-points, bands at 1 k-point): 97 s on 16 vCPUs (AMD EPYC).", "Our DFT code, r²SCAN single point with band energies (12 atoms, 72 k-points, bands at 4 k-points): 20 s on 4 vCPUs (Intel Xeon).", "Our DFT code, r²SCAN DFPT Γ-point phonons, permittivity and Born charges with their ground state (12 atoms, 80 k-points, further k-points of its own for the field's response): 91 s on 16 vCPUs (Intel Xeon).", "pydefect, finite-size charge corrections, 16 runs: 2 to 3 s each on 4 vCPUs, summing to 35 s.", "Its runs, timed or not, include those on the perfect crystal, and any on an element, but not those behind its hull of competing phases."]}}